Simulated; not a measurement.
{"film": "amorphous InGaZnO₄ of low density (5.24 g/cm³)", "defect": "one added H", "method": "Plane-wave PAW DFT in VASP 6.6.1, with the potentials In_d, Ga_d_GW, Zn, O and H, at 450 eV, in a periodic amorphous cell of about 72 metal atoms, made self-consistent at the one k-point (¼, ¼, ¼). Each run begins with a rough one in PBEsol, which in a charged cell gives a BRMIX warning, as it starts from neutral atoms. Every run is a single point at a structure that r²SCAN relaxed in our DFT code, in a cell that a learned potential had quenched. A defect's structure is a minimum from a search about one site. It needn't be the lowest there, nor its charge the stable one. The cell has one defect for about 100 O, and a uniform background cancels any charge. Its O are matched to the perfect film's by the least movement, which also names any vacant site, and a distance from the defect is from the nearest of that site and its H. r²SCAN and LAK are meta-GGAs, and HSE06 is a screened hybrid. A shift is a core electron's binding energy, as XPS sees it, less its element's mean in the perfect cell. An initial-state shift has no hole, and is that of the depth of r²SCAN's 1s level, for the metals too. A shift with the hole comes from the cost in total energy of taking an electron from one atom's O 1s, In 3d, Ga 2p or Zn 2p shell and out of the cell, while the valence electrons relax, without spin, and the atoms and the other core electrons are held. That cost less the 1s level's depth is set against its mean over eight O, or two atoms of that metal, drawn at random from the perfect cell, and the difference is added to the initial-state shift. A defect's cell is aligned with the perfect one on the levels of the half of the atoms that lie furthest from the defect. The atoms described are any hydroxyl's O, the nearest metal to any H on metal and, where electrons are trapped, the nearby metal or pair of metals whose spheres gain most s electrons in r²SCAN. Beside an H, those must also match the metals that hold the electrons in our DFT code. If that leaves no O or no metal, the most changed one is added, which is that within 4 Å whose 1s level the defect moves most, up or down. In, Ga and Zn count as bonded to O within 2.65, 2.35 and 2.5 Å, and to H within 2.45, 2.2 and 2.25, and H to O within 1.3.", "film's_making": "The film is modelled by 8 cubic, periodic and stoichiometric cells of 168 atoms, with no surface and no hydrogen of their own. A learned potential cooled each from a melt, at 10 K/ps from 1,900 to 700 K, in a swollen box that it then released, which left it less dense, with wider voids. r²SCAN relaxed the cells to zero pressure, though a cube keeps a shear stress of about 1 GPa, and aged them: it put a vacancy (neutral, and +2) or a proton at each O, or a hydride beside each metal atom, relaxed, undid that and relaxed again, and kept any form that was over 0.04 eV lower with no O–O or metal–metal bond. A wider search can still find lower ones. A sputtered or ALD film isn't made so, and its structure may differ.", "known_errors": "An initial-state shift can have the wrong sign beside a defect: in our first 450 or so defects, r²SCAN's hole added 0.4 to 1.0 eV at a hydroxyl, and took 0.3 to 1.0 eV from a metal with trapped electrons, 0.2 ± 0.1 from a hydride's metal and 0.1 ± 0.2 from an O beside a vacancy. Beside a charged defect that was alone, with no free carriers, the shifts would be roughly 0.2 eV higher for each positive charge and lower for each negative one, which can be 100% of them, and that isn't added. The few drawn atoms leave the zero of the shifts with a hole unsure by about 0.04 eV, or 8% of a shift of 0.5 eV. In five defects' cells, a cutoff of 600 eV or four k-points moved r²SCAN's shifts by at most 0.01 eV, or 2% of their mean size. Between gases, such shifts were within about 5% of those of PySCF with all electrons, though each metal had only two or three gases. No larger cell was tried, and no second code has repeated a film.", "lab_check": "Against hydroxyls' measured O 1s shifts in eight crystalline hydroxides and oxyhydroxides, r²SCAN's were 14% (0.16 eV) off on average, mostly too small, which passes our bar of 25%. LAK's and HSE06's were 12% off. In amorphous InGaZnO₄, ZnGa₂O₄ and ZnAl₂O₄, seven separations of O 1s from a metal's line, less the same in that metal's own oxide, were 92% (0.23 eV) off in r²SCAN, which misses that bar, though the sources themselves scatter by 0.1 to 0.3 eV. The shifts of metal–metal bonds in GaSe and InSe had the right sign and were 33% too small, but are too few for a test. No shift at a vacancy or a hydride was checked.", "series": "XPS shifts: added H atoms in amorphous InGaZnO₄ of low density (5.24 g/cm³)", "cell": {"name": "cell 7, site 102", "atoms_with_no_defect": "In24 Ga24 Zn24 O96", "side_Å": 13.43, "film's_density_g/cm³": 5.24}, "charge": "−1", "hydrogen_is": "H on metal", "atoms_within_4_Å_of_the_defect_or_described_below,_by_their_numbers_in_this_cell,_xyz_in_Å": "H 168: 0.00 0.00 0.00; Zn 68: -0.99 0.24 -1.35; Zn 49: 0.62 0.62 1.58; O 110: -0.65 2.25 -1.24; O 108: -0.73 -0.05 2.76; O 139: 2.31 1.81 0.47; O 73: 2.15 0.15 -2.15; In 13: 1.60 2.14 -1.51; O 80: 2.26 -0.32 2.18; O 118: -2.85 -0.28 -1.45; O 162: -0.60 -0.23 -3.31; In 1: -1.25 3.08 0.61; O 102: 0.33 2.75 2.06; O 83: -2.61 1.83 1.32; Zn 69: -3.65 0.60 0.12; Ga 26: 3.52 0.66 1.27; Ga 46: 1.17 0.03 -3.74", "about_this_form": ["This form is a minimum in r²SCAN, but not in HSE06. Relaxing it in HSE06 in our DFT code led to another structure, with a move of 0.6 Å and a formation energy about 0.1 eV lower. All values here, HSE06's included, are at r²SCAN's structure.", "This form came from a search for H on metal, which usually isn't the lowest at this charge: in r²SCAN a hydroxyl beside a metal–metal bond is often lower.", "The film doesn't go back once this defect is undone, so its changes include a lasting rearrangement."], "atoms": [{"line": "O 1s of atom 118", "is": "the most changed O within 4 Å", "neighbours_(and_how_many_O_each_metal_has)": "Zn at 1.93 Å (3 O), Zn at 1.97 Å (4 O), In at 2.11 Å (5 O), Zn at 2.26 Å (4 O)", "from_the_defect_Å": 3.2, "in_the_perfect_film": "Zn at 1.88 Å (4 O), Zn at 1.91 Å (4 O), In at 2.03 Å (5 O)", "moved_from_there_Å": 0.19, "initial-state_shift_in_r²SCAN_eV": 0.03, "of_which_the_change_from_the_perfect_film_eV": 0.62, "shift_with_the_hole_eV": {"r²SCAN": -0.28, "LAK": -0.31, "HSE06": -0.32}}, {"line": "Zn 2p of atom 68", "is": "the nearest metal to an H on metal", "neighbours": "O at 1.93, 2.03 and 2.05 Å; H at 1.69 Å; nearest metal Zn at 3.06 Å", "from_the_defect_Å": 1.69, "in_the_perfect_film": "O at 1.88, 2.01, 2.05 and 2.17 Å; nearest metal In at 2.78 Å", "moved_from_there_Å": 1.63, "initial-state_shift_in_r²SCAN_eV": 0.73, "of_which_the_change_from_the_perfect_film_eV": 0.68, "shift_with_the_hole_eV": {"r²SCAN": 0.39, "LAK": 0.4, "HSE06": 0.35}}], "other_atoms_within_4_Å": {"columns": "the atom (and its neighbours), its distance from the defect in Å, its initial-state shift in r²SCAN, and the change in that from the perfect film, in eV", "rows": ["Zn 49 (4 O and 1 H, was 4 O) 1.81 0.40 -0.25", "O 110 (In3Zn) 2.65 0.28 0.05", "O 108 (InGaZn) 2.86 -0.36 -0.19", "O 139 (In2GaZn) 2.97 0.16 -0.11", "O 73 (InGa2) 3.05 0.41 0.00", "In 13 (6 O) 3.07 -0.11 -0.05", "O 80 (Ga2Zn) 3.16 -0.07 -0.24", "O 162 (Ga2Zn) 3.37 0.12 0.31", "In 1 (4 O) 3.37 0.28 -0.06", "O 102 (In2GaZn) 3.45 0.48 -0.28", "O 83 (In2Zn) 3.45 -0.60 0.03", "Zn 69 (4 O) 3.70 -0.39 0.18", "Ga 26 (4 O) 3.80 -0.11 -0.10", "Ga 46 (5 O) 3.92 0.01 0.12"]}, "initial-state_shifts_in_r²SCAN_of_the_cell's_96_O": {"mean_change_from_the_perfect_film_of_the_9_within_4_Å_eV": 0.02, "greatest_eV": {"here": 0.87, "at_the_same_sites_in_the_perfect_film": 0.86}, "number_over_+0.8_eV": {"here": 2, "at_the_same_sites_in_the_perfect_film": 1}}, "rough_addition_to_the_shifts_beside_the_defect_if_it_were_alone,_with_no_background_or_free_carriers,_as_a_point_charge_in_the_film's_calculated_static_permittivity_eV": -0.25, "mean_seconds_for_one_hole_on_16_vCPUs,_with_the_last_two_starting_from_r²SCAN's_orbitals": {"the start in PBEsol": 253, "r²SCAN": 405, "LAK": 512, "HSE06": 2141}, "run_times": ["r²SCAN ground state, with core levels and field gradients, in VASP, 2 runs (168 to 169 atoms): 525 to 940 s each on 16 vCPUs (AMD EPYC).", "single points with a core hole in r²SCAN, then LAK, then HSE06, in VASP, 2 runs (169 atoms): 2,598 to 4,027 s each on 16 vCPUs (AMD EPYC).", "LAK ground state, with core levels and field gradients, in VASP (169 atoms): 710 s on 16 vCPUs (AMD EPYC).", "HSE06 ground state, with core levels and field gradients, in VASP (169 atoms): 3,111 s on 16 vCPUs (Intel Xeon)."]}